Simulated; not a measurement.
{"formula": "Bi2ScO4F", "space_group": "P4/mmm", "property": "band gap", "method": {"name": "HSE06, without phonons or spin–orbit coupling, but for the values that name the coupling", "program": "dft", "known_error": "In our tests on 56 compounds of Tl, Pb or Bi, HSE06 without spin–orbit coupling missed the measured gap by 0.5 eV on average, and was usually too wide."}, "notes": ["HSE06's band edges were sought on its k-mesh, at points where the ground state's bands lie at or near their edges, and where its own levels pointed to a narrower gap. So a place that symmetry doesn't fix is usually taken from those bands, and is only rough.", "The change that spin–orbit coupling makes to the gap is from HSE06 made self-consistent with it.", "In our tests on 16 gaps under 4 eV, HSE06 with the coupling was 0.2 eV narrower than measured on average, and it can be 1 eV narrower in an ionic crystal.", "Coordinates of k are in the reciprocal axes of the conventional cell."], "structure": {"cell": {"a": 3.707, "c": 8.379}, "sites": [["Bi", "2g", 0, 0, 0.2918], ["Sc", "1c", 0.5, 0.5, 0], ["O", "4i", 0, 0.5, 0.1527], ["F", "1d", 0.5, 0.5, 0.5]], "relaxed_in": "r²SCAN", "starting_structure": "a calculated one from the Open Quantum Materials Database"}, "values": {"band_gap_eV": 2.6, "gap_type": "indirect", "valence_top_at": "near k = (0.19, 0, 0)", "conduction_bottom_at": "Γ", "least_direct_gap_eV": 2.69, "least_direct_gap_at": "Γ", "band_gap_with_spin_orbit_eV": 2.43, "least_direct_gap_with_spin_orbit_eV": 2.51}, "ground_state": {"method": "r²SCAN", "program": "dft", "energy_above_hull_meV_per_atom": 64, "band_gap_eV": 1.98, "band_gap_with_spin_orbit_eV": 1.83, "magnetic_order": "none"}, "run_times": {"this_property": ["HSE06 single point with band energies, 2 runs (8 atoms): 7 s (36 k-points, bands at 1 k-point) and 9 s (72 k-points, bands at 2 k-points) on 16 vCPUs (AMD EPYC).", "HSE06+SOC single point with band energies (8 atoms, 36 k-points, bands at 1 k-point): 17 s on 16 vCPUs (AMD EPYC).", "Together these used 8.8 vCPU-minutes."]}}